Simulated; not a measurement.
{"material": "YIn on GaN(10-10)", "family": "contacts to nitride semiconductors", "design": {"semiconductor": "GaN", "face": "(10-10)", "contact": "YIn"}, "name": "YIn on GaN(10-10)", "semiconductor": "GaN", "semiconductor_face": "(10-10)", "contact": "YIn", "contact_structure": "relaxed from COD 1539397", "contact_space_group": "Pm-3m", "spin": "none, so any magnetic order is left out", "terminating_element": null, "segregated_element": null, "method": "Periodic cells of alternating semiconductor and contact, each with two interfaces and its own orientation of the contact, which takes the strain. The learned potential PET-MAD chose each cell's endings and arrangement. Our DFT code then relaxed all but the semiconductor's middle in r²SCAN (PAW, 480 eV). A barrier joins r²SCAN's Fermi level to the bulk's HSE06 band edges through the electrostatic potential in that middle, with spin–orbit coupling in the valence edge. It and the interface energy are means of the cell's two interfaces. The interface energy is against the bulk semiconductor and the strained contact, whose strain energy is the learned potential's, at the chemical potentials given, which are in the middle of any range that is left free, and against the pure element for any added atoms. That with no reservoir has each cell at the potentials that favour it least, of those that the two crystals allow. A relaxation has settled once its forces are under 0.12 eV/Å and the next step promises under 0.03 eV, or once they are under 0.35 eV/Å and two steps have gained under 0.03 eV.", "check_against_measurements": {"summary": "This method failed its comparison with measurements on such contacts. Against published electron barriers of 13 contacts on GaN and AlN, it was 1.16 eV off (root mean square), though studies of n-type and p-type layers differ by more than that among themselves. Within one study, the difference between two contacts was 1.00 eV off, which is worse than the 0.42 eV of predicting none. AlGaN₂, BN, most compounds and interface energies are unchecked. That comparison came before the search was made to favour stoichiometric faces, and a rerun of most of its cases was still worse than predicting none. The calculated gaps of GaN and AlN are 3.15 and 5.61 eV, against a measured 3.43 (Liu et al., MRS Proceedings) and 6.02 (Physical Review B 82, 075208, 2010). So these values are this method's, and aren't known to be a real contact's.", "properties": {}}, "notes": ["every interface is clean and at 0 K; the search lets the outer 3 to 4 Å of each crystal mix, which for a reactive metal can take up most or all of the contact, as that may be only 11 Å thick", "the search is short and can miss the lowest arrangement, and the barriers have no image lowering or band bending", "the k-mesh is shifted to leave out the zone's centre, so states at a band's very edge aren't sampled; a negative barrier means that the Fermi level lies in the band, and its size is rough", "VASP supplied the band edges' small steps from the k-mesh to the true extrema, and the spin–orbit shift", "in choosing the cells, any more or less N than a stoichiometric face has was priced at whichever end of the semiconductor's range of chemical potentials favours it least"], "caution": "Some of these results are doubtful; see the notes after them.", "electron_barrier_eV": 1.08, "hole_barrier_eV": 2.08, "hse06_band_gap_eV": 3.15, "interface_energy_J_per_m2": -0.29, "interface_energy_with_no_reservoir_J_per_m2": 0.33, "values_are": "means over the cells", "cells_without_a_result": 0, "barrier_standard_error_eV": 0.27, "barrier_standard_error_is": "from the 0.27 eV by which such a contact's cells usually scatter", "chemical_potentials_against_the_elements_eV": {"Ga": -0.65, "N": -0.65, "Y": -0.62, "In": -0.62}, "cells": [{"contact_face": "(111)", "contact_strains_percent": [4.0, -2.2], "area_angstrom2": 49.7, "formula": "Ga43In12N47Y14", "electron_barrier_eV": 1.08, "hole_barrier_eV": 2.08, "interface_energy_J_per_m2": -0.29, "rough_electron_barriers_at_the_semiconductors_upper_and_lower_faces_from_the_field_in_its_middle_eV": [1.26, 0.89], "k_mesh": [6, 4, 1], "largest_force_eV_per_angstrom": 0.049, "relaxation_settled": true, "thickest_mixed_layer_angstrom": 1.2, "contact_atoms": 26, "contact_atoms_over_3.6_angstrom_from_the_semiconductors": 14, "structure_from_the_learned_potential": {"lattice_angstrom": [[0.0, 5.194, 0.0], [-9.565, 0.0, 0.0], [0.007, -0.017, 35.523]], "species": ["In", "In", "Y", "In", "In", "Y", "N", "Y", "N", "Ga", "Ga", "Y", "Ga", "N", "N", "N", "N", "Ga", "N", "Ga", "Ga", "N", "N", "Ga", "N", "Ga", "N", "Ga", "Ga", "N", "Ga", "N", "Ga", "N", "Ga", "N", "Ga", "N", "Ga", "N", "Ga", "N", "Ga", "N", "Ga", "N", "Ga", "N", "Ga", "N", "Ga", "N", "Ga", "N", "Ga", "N", "Ga", "N", "Ga", "N", "Ga", "N", "Ga", "N", "Ga", "N", "Ga", "N", "Ga", "N", "Ga", "N", "Ga", "N", "Ga", "N", "Ga", "Ga", "Ga", "N", "N", "N", "N", "N", "Ga", "Ga", "N", "Ga", "Ga", "N", "N", "Ga", "N", "Y", "N", "Ga", "Ga", "N", "N", "Y", "Y", "In", "In", "Y", "In", "In", "Y", "Y", "In", "In", "Y", "Y", "In", "In", "Y", "Y"], "cartesian_positions_angstrom": [[-8.502, 3.057, -14.154], [-3.414, 0.247, -13.786], [-5.288, 2.886, -12.789], [-1.69, 2.676, -12.618], [-7.739, 0.444, -12.6], [-1.578, 5.221, -10.641], [-4.864, 2.991, -10.516], [-4.99, 0.23, -10.472], [-1.637, 2.917, -10.468], [-7.875, 4.956, -10.065], [-3.245, 2.562, -9.392], [-9.346, 2.534, -9.315], [-6.432, 2.806, -9.291], [-3.216, 0.602, -9.274], [-9.535, 0.236, -9.2], [-6.589, 0.864, -9.088], [-3.181, 3.214, -7.516], [-3.191, 5.183, -7.432], [-6.357, 3.308, -7.378], [-6.394, 0.076, -7.31], [-0.003, 5.13, -7.28], [-9.556, 3.201, -7.233], [-1.623, 0.613, -6.458], [-4.756, 2.616, -6.486], [-4.758, 0.657, -6.458], [-1.624, 2.569, -6.448], [-7.987, 0.651, -6.391], [-7.938, 2.604, -6.386], [-4.777, 0.007, -4.607], [-4.776, 3.239, -4.632], [-1.603, -0.006, -4.598], [-1.611, 3.228, -4.614], [-7.971, 0.0, -4.565], [-7.96, 3.246, -4.573], [-6.377, 2.599, -3.682], [-6.377, 0.642, -3.682], [-3.188, 2.599, -3.682], [-3.188, 0.642, -3.682], [0.0, 2.599, -3.682], [0.0, 0.642, -3.682], [-3.188, 0.002, -1.841], [-3.188, 3.239, -1.841], [0.0, 0.002, -1.841], [0.0, 3.239, -1.841], [-6.377, 0.002, -1.841], [-6.377, 3.239, -1.841], [-4.783, 2.599, -0.92], [-4.783, 0.642, -0.92], [-1.594, 2.599, -0.92], [-1.594, 0.642, -0.92], [-7.971, 2.599, -0.92], [-7.971, 0.642, -0.92], [-1.594, 0.002, 0.92], [-1.594, 3.239, 0.92], [-7.971, 0.002, 0.92], [-7.971, 3.239, 0.92], [-4.783, 0.002, 0.92], [-4.783, 3.239, 0.92], [-3.188, 2.599, 1.841], [-3.188, 0.642, 1.841], [0.0, 2.599, 1.841], [0.0, 0.642, 1.841], [-6.377, 2.599, 1.841], [-6.377, 0.642, 1.841], [0.0, 0.002, 3.682], [0.0, 3.239, 3.682], [-6.377, 0.002, 3.682], [-6.377, 3.239, 3.682], [-3.188, 0.002, 3.682], [-3.188, 3.239, 3.682], [-1.59, 2.603, 4.6], [-1.585, 0.645, 4.605], [-7.972, 2.601, 4.614], [-7.982, 0.642, 4.598], [-4.786, 2.602, 4.595], [-4.78, 0.65, 4.564], [-4.805, 5.203, 6.375], [-7.976, 5.198, 6.431], [-1.549, 5.2, 6.434], [-1.58, 3.243, 6.45], [-4.798, 3.251, 6.45], [-7.981, 3.241, 6.478], [-3.197, 0.67, 7.256], [-6.374, 0.657, 7.26], [-3.189, 2.623, 7.34], [-6.384, 2.589, 7.388], [-9.533, 0.636, 7.438], [-0.004, 2.601, 7.419], [-3.173, 5.22, 9.021], [-3.21, 3.28, 9.201], [-0.088, 3.245, 9.242], [-0.076, 5.191, 9.305], [-6.406, 2.935, 9.357], [-6.39, 0.102, 9.419], [-1.673, 0.673, 10.034], [-1.646, 2.642, 10.24], [-4.709, 2.598, 10.242], [-4.489, 0.674, 10.313], [-8.24, 0.405, 10.66], [-8.136, 2.752, 10.789], [-2.928, 0.254, 11.785], [-9.063, 0.222, 12.704], [-4.731, 2.959, 13.106], [-1.424, 2.878, 13.751], [-7.588, 2.851, 14.39], [-3.323, 0.313, 14.914], [-4.753, 2.9, 16.177], [-9.506, 0.287, 15.713], [-6.464, 0.299, 16.739], [-1.568, 2.896, 16.912], [-3.344, 0.304, 18.199], [-8.082, 2.894, 17.906], [-5.057, 2.923, 19.343], [-9.739, 0.291, 19.09], [-1.929, 2.886, 20.038], [-6.616, 0.332, 20.132]]}, "structure_relaxed_in_r2scan": {"lattice_angstrom": [[0.0, 5.194, 0.0], [-9.565, 0.0, 0.0], [0.117, -0.089, 35.511]], "species": ["In", "In", "Y", "In", "In", "Y", "N", "Y", "N", "Ga", "Ga", "Y", "Ga", "N", "N", "N", "N", "Ga", "N", "Ga", "Ga", "N", "N", "Ga", "N", "Ga", "N", "Ga", "Ga", "N", "Ga", "N", "Ga", "N", "Ga", "N", "Ga", "N", "Ga", "N", "Ga", "N", "Ga", "N", "Ga", "N", "Ga", "N", "Ga", "N", "Ga", "N", "Ga", "N", "Ga", "N", "Ga", "N", "Ga", "N", "Ga", "N", "Ga", "N", "Ga", "N", "Ga", "N", "Ga", "N", "Ga", "N", "Ga", "N", "Ga", "N", "Ga", "Ga", "Ga", "N", "N", "N", "N", "N", "Ga", "Ga", "N", "Ga", "Ga", "N", "N", "Ga", "N", "Y", "N", "Ga", "Ga", "N", "N", "Y", "Y", "In", "In", "Y", "In", "In", "Y", "Y", "In", "In", "Y", "Y", "In", "In", "Y", "Y"], "cartesian_positions_angstrom": [[-8.556, 3.031, -14.114], [-3.459, 0.294, -13.816], [-5.34, 2.921, -12.776], [-1.77, 2.659, -12.591], [-7.749, 0.428, -12.59], [-1.565, 5.226, -10.659], [-4.866, 3.008, -10.502], [-4.977, 0.277, -10.492], [-1.646, 2.934, -10.442], [-7.86, 4.962, -10.056], [-3.242, 2.572, -9.371], [-9.348, 2.537, -9.334], [-6.422, 2.804, -9.271], [-3.21, 0.607, -9.271], [-9.534, 0.238, -9.202], [-6.559, 0.852, -9.076], [-3.181, 3.223, -7.494], [-3.191, 5.189, -7.437], [-6.351, 3.309, -7.358], [-6.388, 0.073, -7.307], [-0.003, 5.126, -7.291], [-9.554, 3.191, -7.245], [-1.619, 0.617, -6.458], [-4.754, 2.618, -6.479], [-4.755, 0.662, -6.451], [-1.621, 2.571, -6.45], [-7.985, 0.649, -6.39], [-7.938, 2.599, -6.39], [-4.776, 0.008, -4.608], [-4.774, 3.242, -4.625], [-1.603, -0.005, -4.602], [-1.608, 3.23, -4.612], [-7.971, -0.0, -4.569], [-7.96, 3.245, -4.573], [-6.377, 2.599, -3.682], [-6.377, 0.642, -3.682], [-3.188, 2.599, -3.682], [-3.188, 0.642, -3.682], [0.0, 2.599, -3.682], [0.0, 0.642, -3.682], [-3.188, 0.002, -1.841], [-3.188, 3.239, -1.841], [0.0, 0.002, -1.841], [0.0, 3.239, -1.841], [-6.377, 0.002, -1.841], [-6.377, 3.239, -1.841], [-4.783, 2.599, -0.92], [-4.783, 0.642, -0.92], [-1.594, 2.599, -0.92], [-1.594, 0.642, -0.92], [-7.971, 2.599, -0.92], [-7.971, 0.642, -0.92], [-1.594, 0.002, 0.92], [-1.594, 3.239, 0.92], [-7.971, 0.002, 0.92], [-7.971, 3.239, 0.92], [-4.783, 0.002, 0.92], [-4.783, 3.239, 0.92], [-3.188, 2.599, 1.841], [-3.188, 0.642, 1.841], [0.0, 2.599, 1.841], [0.0, 0.642, 1.841], [-6.377, 2.599, 1.841], [-6.377, 0.642, 1.841], [0.0, 0.002, 3.682], [0.0, 3.239, 3.682], [-6.377, 0.002, 3.682], [-6.377, 3.239, 3.682], [-3.188, 0.002, 3.682], [-3.188, 3.239, 3.682], [-1.592, 2.605, 4.608], [-1.584, 0.648, 4.598], [-7.974, 2.6, 4.62], [-7.981, 0.643, 4.592], [-4.786, 2.603, 4.603], [-4.78, 0.653, 4.556], [-4.805, 5.209, 6.374], [-7.98, 5.2, 6.433], [-1.548, 5.207, 6.431], [-1.586, 3.253, 6.451], [-4.795, 3.258, 6.451], [-7.987, 3.245, 6.476], [-3.194, 0.69, 7.235], [-6.373, 0.66, 7.253], [-3.191, 2.638, 7.359], [-6.388, 2.592, 7.388], [-9.538, 0.639, 7.431], [-0.011, 2.602, 7.428], [-3.166, 5.251, 8.999], [-3.217, 3.309, 9.218], [-0.095, 3.238, 9.244], [-0.089, 5.189, 9.309], [-6.428, 2.947, 9.343], [-6.399, 0.118, 9.422], [-1.68, 0.678, 10.049], [-1.659, 2.638, 10.28], [-4.726, 2.625, 10.273], [-4.497, 0.702, 10.276], [-8.247, 0.414, 10.653], [-8.148, 2.759, 10.777], [-2.999, 0.098, 11.739], [-9.055, 0.214, 12.686], [-4.802, 2.889, 13.053], [-1.472, 2.826, 13.747], [-7.615, 2.826, 14.396], [-3.281, 0.273, 14.888], [-4.787, 2.875, 16.084], [-9.477, 0.254, 15.678], [-6.458, 0.276, 16.806], [-1.572, 2.854, 16.89], [-3.306, 0.281, 18.136], [-8.075, 2.877, 17.944], [-5.004, 2.875, 19.294], [-9.69, 0.284, 19.063], [-1.85, 2.894, 20.061], [-6.576, 0.278, 20.157]]}}], "notes_on_the_results": {"notes": ["in cell 1 one or more of the contact's atoms have at least four N neighbours, as in their nitride, which the mixed layer's thickness can miss; the barrier is that of this reacted interface", "in cell 1 the two interfaces together hold much more N than the semiconductor's formula gives, as the search could add and remove atoms; a real contact with less N to draw on could have another barrier", "a negative interface energy may mean that the two crystals gain by reacting, or may come from where a free chemical potential was put in its range. The barrier is that of the arrangements found, and another search could give a different one", "the search could add or remove atoms at the chemical potentials given, as if from a reservoir, and the interface energy includes what that gained; had the two crystals been their only source, with pure elements left over, the same cells would give 0.33 J/m², or less if those elements reacted in turn"]}, "run_times": ["structure search with the learned potential PET-MAD (116 atoms): 667 s on 16 vCPUs (AMD EPYC).", "r²SCAN relaxation in our DFT code (116 atoms): 147 s on 16 vCPUs (AMD EPYC).", "r²SCAN single point in our DFT code (116 atoms): 271 s on 16 vCPUs (AMD EPYC)."]}